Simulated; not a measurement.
{"material": "amorphous Si₂₉B₂₈Al₂₇Zr₁₆ oxynitride with 19% N", "family": "silicate glasses and oxynitrides", "design": {"base": "Al", "second": "Si", "second_percent": 29, "third": "Zr", "third_percent": 16, "fourth": "B", "fourth_percent": 28, "nitrogen": 19}, "nominal_atomic_percent": {"Al": 10.48, "B": 10.87, "N": 11.62, "O": 49.55, "Si": 11.26, "Zr": 6.21}, "method": "One cell of this glass, which learned potentials quenched from the melt and DFT then relaxed. One cell's values scatter about the glass's. Springs kept the hot anions from pairing. So fast a quench leaves more disorder than a real glass has, and the composition may really crystallise or unmix. VASP then calculated the cells in r²SCAN+rVV10 at one k-point, without spin. A cell counts as relaxed if no force is over 0.15 eV/Å. A learned potential proposes how the ions follow a strain or a field, and directions in which it slides are pinned. That can leave one cell's modulus a fifth too high. The moduli are Voigt's averages, an upper bound. Neighbours are counted within 1.32 times the cation's usual distance to its three nearest anions, and their means are over the cations. The mean bond length averages each kind of bond's median. The formation energy is from the elements' crystals and molecules, whose runs had their own cutoff and k-meshes, with no correction. The electrons' responses are plain r²SCAN's. The spectrum is of independent electrons on a finer mesh, with the empty bands raised by HSE06's shift. Tauc's line is fitted where α is 30,000 to 200,000 per cm, and no gap is given where it ends well below the cells' lowest transitions. The index is at 633 nm, from ε∞ in a finite field, with that spectrum's dispersion.", "check_against_measurements": {"summary": "Against measurements on dense films and bulk glasses of oxides and oxynitrides, this method's mean error, and its root-mean-square error in a change, were: density 1% low and 5% (45 cases); Young's modulus 18% low and 21% (29 cases); index 1% high and 3% (34 cases); dielectric constant κ 3% low and 37% (76 cases); Tauc gap 13% low and 23% (31 cases, and 1 with no value). Over amorphous materials of all sorts, they were 1% high and 2% for 50 bond lengths, and 1% high and 13% for 53 coordination numbers. No formation energy or thermal conductivity was compared.", "properties": {"density": {"bar": "met", "least_change_taken_as_resolved": "12%"}, "Young's modulus": {"bar": "missed, with an error in a change of 21% (23% among films), against a bar of 11% and 64% for predicting no change", "least_change_taken_as_resolved": "26%"}, "refractive index": {"bar": "missed, with an error in a change of 4.1% among films, against a bar of 3.5% and 19% for predicting no change", "least_change_taken_as_resolved": "7%"}, "dielectric constant κ": {"bar": "missed, with an error in a change of 37% (45% among films), against a bar of 15% and 90% for predicting no change", "least_change_taken_as_resolved": "45%"}, "Tauc gap": {"bar": "missed, with an error in a change of 23%, against a bar of 9% and 39% for predicting no change", "least_change_taken_as_resolved": "26%"}, "mean bond length": {"bar": "missed, with an error in a change of 2.7% among films, against a bar of 2% and 22% for predicting no change", "least_change_taken_as_resolved": "4%"}, "mean coordination number": {"bar": "missed, with an error in a change of 13% (15% among films), against a bar of 10% and 69% for predicting no change", "least_change_taken_as_resolved": "17%"}}}, "caution": "Some of these results are doubtful; see the notes after them.", "atoms_in_the_cell": {"Al": 11, "B": 11, "N": 12, "O": 49, "Si": 11, "Zr": 6}, "density_g_per_cm3": 3.1, "youngs_modulus_gpa": 97.592, "mean_coordination": 4.051, "mean_bond_length_angstrom": 1.752, "formation_energy_ev_per_atom": -2.6, "static_dielectric_constant": 8.013, "refractive_index": 1.778, "tauc_gap_ev": 3.949, "bulk_modulus_gpa": 83.723, "shear_modulus_gpa": 37.371, "electronic_dielectric_constant": 3.083, "hse06_gap_between_levels_at_gamma_ev": 4.075, "failures": [], "structure_from_the_learned_potential": {"cubic_cell_side_angstrom": 10.626, "positions_angstrom": {"Al": [[9.401, 3.123, 10.339], [7.986, 2.385, 7.149], [5.665, 3.893, 3.357], [5.002, 1.846, 7.989], [4.518, 9.916, 9.627], [7.4, 5.218, 1.13], [5.601, 7.579, 0.24], [2.694, 3.704, 7.894], [2.782, 0.302, 1.213], [8.733, 1.339, 2.247], [3.173, 9.899, 7.174]], "B": [[2.815, 7.042, 0.818], [0.361, 2.78, 1.819], [1.631, 10.515, 4.934], [1.665, 5.139, 5.801], [2.023, 1.924, 3.511], [0.926, 5.675, 8.26], [10.013, 10.142, 8.588], [10.087, 3.663, 5.278], [0.463, 0.175, 2.712], [4.832, 9.217, 5.097], [3.672, 2.481, 10.191]], "N": [[1.632, 2.883, 2.535], [0.072, 9.404, 9.64], [7.079, 8.364, 7.149], [4.613, 8.154, 4.166], [2.676, 0.259, 5.804], [1.236, 0.72, 3.832], [10.364, 0.223, 7.395], [2.07, 6.216, 4.759], [8.711, 4.765, 10.519], [5.204, 0.008, 4.869], [5.151, 8.286, 9.219], [4.001, 2.991, 9.02]], "O": [[6.763, 1.673, 8.318], [6.151, 6.03, 0.304], [4.249, 0.243, 8.198], [5.09, 6.483, 6.924], [9.728, 10.489, 2.8], [3.405, 1.863, 0.636], [1.087, 0.067, 1.524], [4.485, 2.235, 6.401], [0.145, 5.469, 2.422], [7.63, 1.052, 5.806], [1.429, 2.477, 7.748], [3.287, 2.088, 4.042], [2.007, 7.606, 10.507], [9.824, 2.632, 6.218], [5.645, 0.19, 10.574], [8.16, 6.3, 5.602], [0.743, 4.136, 5.101], [8.977, 4.161, 4.655], [4.004, 7.746, 1.256], [9.364, 2.428, 8.584], [8.59, 10.072, 8.699], [0.314, 2.883, 0.466], [2.606, 5.858, 1.352], [8.623, 7.51, 10.021], [5.964, 2.392, 4.183], [1.042, 9.271, 5.122], [9.869, 7.609, 3.739], [7.352, 0.534, 3.035], [8.369, 1.821, 0.537], [2.836, 10.008, 10.291], [8.392, 9.697, 0.673], [6.749, 3.934, 2.057], [3.852, 10.103, 2.299], [10.221, 7.983, 1.354], [0.798, 5.851, 6.835], [8.196, 5.979, 8.093], [8.213, 6.61, 2.164], [4.53, 8.886, 6.505], [4.072, 4.742, 3.512], [7.326, 3.865, 6.659], [2.893, 4.591, 6.318], [9.588, 8.035, 6.754], [10.581, 6.224, 9.03], [2.187, 8.822, 8.09], [7.893, 9.219, 4.651], [1.927, 4.989, 8.773], [9.882, 2.538, 2.601], [6.16, 8.596, 1.864], [6.227, 5.053, 4.618]], "Si": [[9.52, 8.668, 0.048], [5.498, 7.911, 7.591], [6.577, 0.956, 4.442], [9.031, 6.015, 9.48], [8.201, 7.118, 6.975], [7.633, 4.787, 5.393], [9.827, 6.709, 2.355], [3.958, 1.23, 5.25], [1.734, 8.931, 9.624], [10.619, 1.889, 7.517], [4.632, 8.724, 2.536]], "Zr": [[0.458, 7.474, 5.333], [2.023, 4.858, 2.953], [4.24, 6.036, 5.136], [8.158, 8.936, 2.784], [7.425, 0.529, 9.994], [8.442, 9.822, 6.478]]}}, "structure_relaxed_by_dft": {"cubic_cell_side_angstrom": 10.601, "positions_angstrom": {"Al": [[9.379, 3.112, 10.3], [7.975, 2.38, 7.129], [5.649, 3.874, 3.351], [4.998, 1.844, 7.985], [4.489, 9.896, 9.617], [7.369, 5.185, 1.123], [5.593, 7.549, 0.243], [2.728, 3.702, 7.876], [2.762, 0.315, 1.222], [8.698, 1.334, 2.226], [3.166, 9.862, 7.159]], "B": [[2.796, 7.008, 0.81], [0.371, 2.763, 1.798], [1.621, 10.504, 4.929], [1.679, 5.136, 5.784], [2.018, 1.922, 3.5], [0.941, 5.662, 8.245], [9.984, 10.138, 8.576], [10.085, 3.65, 5.229], [0.451, 0.171, 2.718], [4.828, 9.191, 5.086], [3.674, 2.499, 10.188]], "N": [[1.635, 2.872, 2.52], [0.062, 9.395, 9.626], [7.068, 8.345, 7.143], [4.617, 8.132, 4.151], [2.672, 0.256, 5.792], [1.226, 0.727, 3.827], [10.327, 0.243, 7.381], [2.073, 6.226, 4.748], [8.7, 4.754, 10.509], [5.199, 0.008, 4.875], [5.137, 8.268, 9.208], [4.029, 3.01, 9.023]], "O": [[6.754, 1.658, 8.289], [6.112, 5.987, 0.304], [4.235, 0.242, 8.181], [5.11, 6.441, 6.921], [9.689, 10.463, 2.803], [3.395, 1.866, 0.647], [1.07, 0.061, 1.527], [4.455, 2.251, 6.411], [0.143, 5.449, 2.413], [7.633, 1.058, 5.783], [1.449, 2.49, 7.728], [3.281, 2.096, 4.039], [1.975, 7.588, 10.494], [9.828, 2.627, 6.177], [5.596, 0.213, 10.565], [8.162, 6.291, 5.583], [0.765, 4.132, 5.05], [8.969, 4.152, 4.612], [3.985, 7.72, 1.249], [9.358, 2.465, 8.54], [8.559, 10.061, 8.683], [0.32, 2.847, 0.44], [2.602, 5.816, 1.332], [8.592, 7.497, 9.989], [5.94, 2.388, 4.202], [1.012, 9.262, 5.11], [9.823, 7.584, 3.74], [7.324, 0.541, 3.018], [8.35, 1.818, 0.517], [2.815, 9.991, 10.275], [8.358, 9.69, 0.677], [6.744, 3.888, 2.055], [3.828, 10.073, 2.298], [10.163, 7.969, 1.37], [0.795, 5.818, 6.816], [8.185, 5.943, 8.071], [8.168, 6.568, 2.167], [4.508, 8.843, 6.494], [4.066, 4.727, 3.503], [7.32, 3.858, 6.624], [2.907, 4.584, 6.3], [9.572, 8.023, 6.759], [10.565, 6.213, 9.011], [2.176, 8.79, 8.075], [7.847, 9.208, 4.641], [1.959, 4.994, 8.755], [9.86, 2.523, 2.581], [6.141, 8.569, 1.836], [6.229, 5.055, 4.581]], "Si": [[9.484, 8.658, 0.05], [5.492, 7.882, 7.583], [6.564, 0.948, 4.433], [9.014, 5.996, 9.463], [8.186, 7.099, 6.967], [7.631, 4.779, 5.36], [9.781, 6.677, 2.358], [3.954, 1.24, 5.249], [1.716, 8.914, 9.61], [0.011, 1.902, 7.489], [4.617, 8.698, 2.523]], "Zr": [[0.452, 7.462, 5.329], [2.017, 4.845, 2.953], [4.244, 6.016, 5.133], [8.139, 8.906, 2.78], [7.382, 0.518, 9.981], [8.429, 9.806, 6.464]]}}, "notes_on_the_results": {"known_limit": "Over the 6 cells of amorphous Si₂₉B₂₈Al₂₇Zr₁₆ oxynitride with 19% N, 9 of the 66 B atoms have only two neighbours. The learned potential's fast quench often leaves such atoms, so boron's coordination here, and the properties that depend on it, needn't be a real glass's."}, "run_times": ["melt and quench on the learned potential PET-MAD-S 1.6 (with VASP's single points, to correct its pressure), 6 runs (98 to 103 atoms): 3,826 to 7,355 s each on 4 vCPUs (AMD EPYC, Intel Xeon).", "r²SCAN+rVV10 relaxation in VASP, 6 runs (98 to 103 atoms): 245 to 731 s each on 16 vCPUs (AMD EPYC, Intel Xeon).", "r²SCAN response to a field in VASP, 4 runs (98 to 103 atoms): 856 to 1,179 s each on 16 vCPUs (AMD EPYC, Intel Xeon).", "r²SCAN+rVV10 force constants in VASP, 4 runs (98 to 103 atoms): 455 to 795 s each on 16 vCPUs (AMD EPYC, Intel Xeon).", "r²SCAN+rVV10 elastic constants in VASP, 6 runs (98 to 103 atoms): 543 to 947 s each on 16 vCPUs (AMD EPYC, Intel Xeon).", "HSE06 levels in VASP, 4 runs (98 to 103 atoms): 120 to 177 s each on 16 vCPUs (AMD EPYC, Intel Xeon).", "r²SCAN optical spectrum in VASP, 4 runs (98 to 103 atoms): 461 to 578 s each on 16 vCPUs (AMD EPYC, Intel Xeon)."]}